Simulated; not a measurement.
{"formula": "HoInTe2", "space_group": "R-3m", "property": "Bader charges", "method": {"name": "r²SCAN+rVV10, with Bader's analysis of the density", "program": "our DFT code", "known_error": "In our tests on ten compounds of lanthanides with 4f in the core, our DFT code's charge on the lanthanide was 0.03 to 0.08 e higher than VASP's, and no other element's differed by more."}, "notes": ["A Bader charge is not an oxidation state: in a salt it's usually smaller, and in an alloy it also counts how the atoms share the space.", "Our own script averages the atoms' charges, and gives any maximum of the density on a bond between two like atoms of a non-metal or metalloid to those atoms.", "Electrons between the atoms, as in an electride, count as an atom's unless the density has a maximum there.", "The values leave out spin–orbit coupling.", "The remaining notes are on the crystal's structure and ground state.", "Ho is calculated as trivalent, with its 4f electrons held in the core, so their moment and levels are left out. Its PAW file is pslibrary's, regenerated with an added f projector that was set by agreement with VASP.", "The ground state's values with spin–orbit coupling are our DFT code's without it, plus the changes that VASP finds in r²SCAN, since our DFT code can't add it with our PAW files that hold 4f electrons in the core."], "caution": "The crystal's structure or ground state is in some doubt; see the notes after the results.", "values": {"mean_charges_e": {"Ho": 1.75, "In": 0.57, "Te": -1.16}, "mean_basin_volumes_Å3": {"Ho": 17.5, "In": 29.4, "Te": 42.2}}, "structure": {"cell": {"a": 4.347, "c": 24.078}, "sites": [["Ho", "3a", 0, 0, 0], ["In", "3b", 0, 0, 0.5], ["Te", "6c", 0, 0, 0.2601]], "relaxed_in": "r²SCAN+rVV10", "starting_structure": "a calculated one, made by putting other elements into a structure from the Materials Project or the Crystallography Open Database and relaxing it with the learned potential PET-OMat"}, "ground_state": {"method": "r²SCAN+rVV10", "program": "our DFT code", "energy_above_hull_meV_per_atom": 21, "magnetic_order_without_4f_moments": "none"}, "notes_on_the_results": {"notes": ["The remaining notes are on the crystal's structure and ground state.", "The ground state's bands, in r²SCAN+rVV10, touch or overlap only slightly, and that functional can close a real gap."]}, "run_times": {"this_property": ["Our DFT code, r²SCAN+rVV10 single point with Bader charges (4 atoms, 1,728 k-points): 12 s on 4 vCPUs (AMD EPYC)."]}}